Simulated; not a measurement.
{"formula": "PdSeO3", "space_group": "P2_1/m", "property": "surface energy and band edges", "of": {"face": "(0 0 1)", "termination": "Se, with 2 O at 0.25 Å beneath it as cut"}, "method": {"name": "r²SCAN+rVV10 on a slab, with HSE06 for the band edges that are marked so", "program": "dft", "known_error": "In our tests on ten faces, ionisation energies were on average 0.4 eV off in HSE06 and 0.8 in r²SCAN, and up to 1.1 and 1.7 too low (MgO), and seven faces' affinities 0.3 and 0.4 eV off on average, and up to 0.9 and 1.2; the surface energy is untested."}, "notes": ["Layers, chains or molecules can stay where the learned potential left them, with forces under the limit, so the outer atoms' moves are unsure.", "The cut breaks no bond between nearest neighbours.", "The slab is bare and stoichiometric. A learned potential (PET-OMat) chose its cut and starting positions, from which r²SCAN+rVV10 relaxed it, with its middle held. A reconstruction may have been missed.", "The remaining notes are on the crystal's structure and ground state.", "In our tests on compounds of Rh, Ir, Pd, Pt or Au with oxygen or a halogen, the gap in r²SCAN+rVV10 was typically 30 to 50% narrower than HSE06's, which may itself be too wide."], "values": {"surface_energy_J_per_m2": 0.22, "cleavage_energy_meV_per_A2": 27.2, "ionisation_energy_eV": 5.5, "electron_affinity_eV": 4.12, "ionisation_energy_hse06_eV": 6.39, "electron_affinity_hse06_eV": 3.54, "gap_at_face_eV": 1.38, "tensile_surface_stress_averaged_over_directions_N_per_m": 0.0, "outer_atoms_move_out_from_slab_middle_A": {"Se": 0.0}}, "structure": {"cell": {"a": 3.87, "b": 6.385, "c": 6.112, "beta": 96.4}, "sites": [["Pd", "2a", 0, 0, 0], ["Se", "2e", 0.4376, 0.25, 0.6696], ["O", "2e", 0.2926, 0.25, 0.9411], ["O", "4f", 0.2966, 0.5395, 0.2901]], "relaxed_in": "r²SCAN+rVV10", "starting_structure": "a measured one from the Crystallography Open Database", "slab": {"atoms": 40, "thickness_A": 24.3, "surface_cell": {"a": 3.87, "b": 6.38, "gamma": 90.0}}}, "ground_state": {"method": "r²SCAN+rVV10", "program": "dft", "energy_above_hull_meV_per_atom": 5, "magnetic_order": "none"}, "run_times": {"this_property": ["The learned potential PET-OMat, first guess at the structure, which DFT may not use (10 atoms): 12 s on 4 vCPUs (AMD EPYC).", "The learned potential PET-OMat, screening and relaxations of candidate slabs, 2 runs (at most 128 atoms): 72 s (1 face) and 6.4 min (13 faces) on 16 vCPUs.", "r²SCAN+rVV10 relaxation in a fixed cell (30 atoms, 15 k-points, cell with vacuum, 5 steps): 13 s on 16 vCPUs (AMD EPYC).", "r²SCAN+rVV10 single point, 2 runs: 11 s (10 atoms, 96 k-points) and 33 s (30 atoms, 24 k-points, cell with vacuum) on 4 vCPUs.", "r²SCAN+rVV10 relaxation in a fixed cell, 3 runs (cell with vacuum): from 14 s (40 atoms, 15 k-points, 2 steps) to 30 s (30 atoms, 9 k-points, 9 steps) on 16 vCPUs (AMD EPYC), summing to 70 s.", "r²SCAN+rVV10 single point, 3 runs (cell with vacuum): from 18 s (50 atoms, 25 k-points) to 20 s (30 atoms, 16 k-points) on 16 vCPUs (AMD EPYC), summing to 57 s.", "r²SCAN+rVV10 single point, 4 runs: from 9 s (10 atoms, 112 k-points) to 29 s (30 atoms, 9 k-points, cell with vacuum) on 4 vCPUs (AMD EPYC), summing to 75 s.", "r²SCAN+rVV10 single point with band energies, 2 runs (cell with vacuum): 41 s (50 atoms, 25 k-points, bands at 16 k-points) and 44 s (40 atoms, 24 k-points, bands at 26 k-points) on 16 vCPUs (AMD EPYC).", "r²SCAN+rVV10 single point with band energies, 2 runs (10 atoms, bands at 1 k-point): 7 s (54 k-points) and 10 s (112 k-points) on 4 vCPUs (AMD EPYC).", "HSE06 single point with band energies (10 atoms, 112 k-points, bands at 3 k-points): 24 s on 16 vCPUs (AMD EPYC).", "HSE06 single point, 2 runs (30 atoms, cell with vacuum): 37 s (8 k-points) and 53 s (9 k-points) on 16 vCPUs (AMD EPYC).", "Together these used 3.7 vCPU-hours.", "These runs were for 2 cuts of its faces together."]}}